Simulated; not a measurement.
{"formula": "Cs2AuCl5", "space_group": "I4mm", "property": "relaxed structure and formation energy", "method": {"name": "r²SCAN+rVV10", "program": "dft"}, "notes": ["A learned potential took the relaxation's first steps, and DFT finished it. No distortion of lower symmetry was looked for, except any that an order of spins or orbitals brings, so the crystal may be unstable against one.", "The values with spin–orbit coupling rest on a further run, with no atom moved. All the others leave it out.", "The hull is built from a list of measured and predicted phases of these elements, in the same method. Most of those were relaxed by a learned potential and then loosely by DFT, which in a few left the potential's cell as it was.", "In our tests the cohesive energies of 22 transition metals missed by 0.4 eV per atom on average, and a compound carries its elements' errors in proportion.", "A label such as Cl1 counts that element's sites, in the structure's order.", "The formation energy is relative to bcc Cs, fcc Au and Cl₂ molecules.", "Our list of phases has no other structure of this formula, so none was compared."], "caution": "Some of these results are doubtful; see the notes after them.", "structure": {"cell": {"a": 7.099, "c": 10.301}, "sites": [["Cs", "4b", 0, 0.5, 0], ["Au", "2a", 0, 0, 0.241], ["Cl", "2a", 0, 0, 0.9583], ["Cl", "8c", 0.2309, 0.2309, 0.2541]], "relaxed_in": "r²SCAN+rVV10", "before_relaxation": {"source": "a calculated one from the Alexandria database", "space_group": "I4mm", "cell": {"a": 7.41, "c": 10.486}, "sites": [["Cs", "4b", 0, 0.5, 0], ["Au", "2a", 0, 0, 0.2425], ["Cl", "2a", 0, 0, 0.9554], ["Cl", "8c", 0.2238, 0.2238, 0.2568]]}}, "values": {"formation_energy_eV_per_atom": -1.467, "energy_above_hull_meV_per_atom": 24, "cohesive_energy_eV_per_atom": 2.96, "band_gap_eV": 1.01, "gap_is_direct": false, "least_direct_gap_eV": 1.31, "density_g_per_cm3": 4.09, "volume_Å3_per_atom": 32.44, "magnetic_order": "none", "formation_energy_with_spin_orbit_eV_per_atom": -1.474, "band_gap_with_spin_orbit_eV": 1.02, "least_direct_gap_with_spin_orbit_eV": 1.3, "dimensions_of_bonding": 3, "is_polar": true, "nearest_neighbours_Å": {"Au–Cl": 2.32, "Cs–Cl": 3.57}, "neighbours": {"Cs": "10 Cl (4 at 3.57, 2 at 3.58 and 4 at 3.63 Å)", "Au": "5 Cl (4 at 2.32 and 1 at 2.91 Å) [AuCl₄ square]", "Cl1": "1 Au at 2.91 Å and 4 Cs at 3.58 Å", "Cl2": "1 Au at 2.32 Å and 4 Cs (2 at 3.57 and 2 at 3.63 Å)"}, "lowest_mixture_of_other_formulas": [{"formula": "CsAuCl4", "space_group": "C2/c", "share_of_atoms": 0.75, "formation_energy_eV_per_atom": -1.208, "structure_is_from": "the Materials Project"}, {"formula": "CsCl", "space_group": "Pm-3m", "share_of_atoms": 0.25, "formation_energy_eV_per_atom": -2.341, "structure_is_from": "the Materials Project"}], "energy_above_that_mixture_meV_per_atom": 24}, "notes_on_the_results": {"notes": ["The relaxed crystal is itself among the listed phases, one from Alexandria.", "No moments survive from a start with parallel spins.", "The band gap is indirect, from Γ to the zone-boundary point k = (0.5, 0.5, 0.5). The least direct gap lies at a point near k = (0.27, 0.2, 0). Here k is in the reciprocal axes of the conventional cell.", "In our tests on compounds of Rh, Ir, Pd, Pt or Au with oxygen or a halogen, so narrow a gap in r²SCAN+rVV10 was typically 45 to 65% narrower than HSE06's, which may itself be too wide."], "on_the_method": {"known_error": "On compounds with a large volume per atom in our tests, it missed measured formation enthalpies by 0.06 eV per atom and volumes by 1.7% on average. Its competing phases and elements may have used any of our builds. Put on one zero, their energies agreed within 0.13 meV per atom in nine of ten, but about one magnetic run in fifty ended in another state."}}, "run_times": {"relaxation_and_ground_state": ["The learned potential PET-MAD, first guess at the structure, which DFT may not use (8 atoms): 17 s on 4 vCPUs (AMD EPYC).", "r²SCAN+rVV10 single point, 3 runs (8 atoms): from 9 s (3×3×3 k-mesh) to 21 s (75 k-points, spin-polarised) on 4 vCPUs (Intel Xeon), summing to 48 s.", "r²SCAN+rVV10 relaxation (8 atoms, 75 k-points, 7 steps): 22 s on 4 vCPUs (Intel Xeon).", "r²SCAN+rVV10 single point with band energies, 2 runs (8 atoms, 75 k-points): 18 s (bands at 42 k-points) and 22 s (bands at 30 k-points) on 4 vCPUs (Intel Xeon).", "r²SCAN+rVV10+SOC single point with band energies (8 atoms, 3×3×3 k-mesh, bands at 11 k-points): 13 s on 16 vCPUs (Intel Xeon).", "Together these used 12 vCPU-minutes."]}}